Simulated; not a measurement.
{"formula": "Sc5CoAu2", "space_group": "Pbam", "property": "orbital make-up of the electronic states", "method": {"name": "r²SCAN, with Löwdin's projections of the states", "program": "our DFT code", "known_error": "In our tests on 61 crystals, our DFT code and VASP agreed within 0.05 eV on a centre and 1 point on a share nine times in ten, but another choice of orbitals often changes a share by 10 to 60% of itself, and typically moves a centre by 0.1 eV, or by 0.3 for an early metal's d and 0.7 for a metal's p."}, "notes": ["Our DFT code projects the states on free atoms' orbitals, made orthogonal by Löwdin's method, and our own script averages over energy, so counts and shares are approximate.", "A shell's centre is the mean energy of the middle 80% of its filled states, over all its element's atoms, and its marks are the means around their 10% and 90% points. Its count includes its share of the bonds, so a formally empty shell has one too.", "Energies are from the Fermi level, and states are counted down to −12 eV, or −17 for Sc 3d. A shell may have gaps between its marks, so its centre is a mean and needn't be a level. Weight in a distant band can pull a mark far out, and the centre too.", "Densities of states are of both spins, and are converged to about 5%, except beside narrow peaks and in dips. Those at the Fermi level are averaged over about 0.1 eV, so beside a steep edge they take in its tail.", "The rest of the states lies in shells that aren't named, such as most elements' outer s, or in no orbital, as between the atoms. Most metals' empty p shells aren't projected on, so their neighbours' counts and shares take in part of that weight.", "The d shell of Sc is wide enough to take in part of the neighbours' states, so its weight in the filled states and at the Fermi level can be too high.", "These states are calculated without spin–orbit coupling, which would split Au 5d.", "The remaining notes are on the crystal's structure and ground state.", "r²SCAN puts the magnetic metals Cr, Fe and Co too low in energy beside many of their compounds, so one that has been made can seem unstable, most of all where that element is among its competing phases."], "values": {"filled_shells": {"Sc 3d": {"electrons_per_atom": 1.9, "centre_eV": -1.61, "lower_mark_eV": -4.9, "upper_mark_eV": -0.2}, "Co 3d": {"electrons_per_atom": 8.0, "centre_eV": -1.75, "lower_mark_eV": -2.2, "upper_mark_eV": -1.1}, "Au 5d": {"electrons_per_atom": 9.5, "centre_eV": -5.26, "lower_mark_eV": -5.7, "upper_mark_eV": -4.7}}, "states_at_the_fermi_level_per_eV_per_atom": 0.61, "mean_states_per_eV_per_atom_in_ranges_from_the_fermi_level": {"−1.5 to 0 eV": 0.81, "−0.3 to 0 eV": 0.88, "0 to 0.3 eV": 0.68, "0 to 1.5 eV": 1.0}, "shares_at_the_fermi_level_percent": {"Sc 3d": 69, "Co 3d": 3, "Au 5d": 2, "the rest": 25}, "states_at_the_fermi_level_per_eV_per_atom_of_its_element": {"Sc 3d": 0.68, "Co 3d": 0.17, "Au 5d": 0.047}}, "structure": {"cell": {"a": 6.634, "b": 10.607, "c": 4.515}, "sites": [["Sc", "2a", 0, 0, 0], ["Sc", "4g", 0.1378, 0.2989, 0], ["Sc", "4h", 0.1805, 0.5836, 0.5], ["Co", "2c", 0, 0.5, 0], ["Au", "4h", 0.082, 0.8424, 0.5]], "relaxed_in": "r²SCAN", "starting_structure": "a calculated one from the Alexandria database"}, "ground_state": {"method": "r²SCAN", "program": "our DFT code", "energy_above_hull_meV_per_atom": 71, "magnetic_order": "none"}, "notes_on_the_results": {"notes": ["Within 1.5 eV of the Fermi level the density of states, per eV and atom and averaged over about 0.1 eV, is highest (1.60) at +0.95 eV. Within 1.5 eV of the Fermi level it is lowest (0.48) at −0.80 eV."]}, "run_times": {"this_property": ["Our DFT code, r²SCAN single point with density of states (16 atoms, 192 k-points, 1,050-point k-mesh for the density of states): 45 s on 16 vCPUs (AMD EPYC)."]}}